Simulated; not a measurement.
{"formula": "LaGa(PO4)2", "space_group": "P-3", "property": "spin–orbit splittings at the band edges", "method": {"name": "r²SCAN with spin–orbit coupling", "program": "dft", "known_error": "In our tests on 11 semiconductors with no atom heavier than tellurium, r²SCAN's split-off energies were typically 5% under the measured ones (in Carrier and Wei, arXiv:cond-mat/0403409), while its gaps are usually too narrow, and its spin splittings have had only one test against measurement (Sakano et al., arXiv:1205.3005)."}, "notes": ["The bands, and so the gap, were made self-consistent with spin–orbit coupling, with no atom moved.", "The crystal has an inversion, which with time reversal keeps every level twofold, so no band's spins are split.", "Coordinates of k are in the reciprocal axes of the conventional cell.", "The remaining notes are on the crystal's structure and ground state.", "The gap in r²SCAN is typically 20 to 30% too narrow, by our tests."], "structure": {"cell": {"a": 4.87, "c": 6.907}, "sites": [["La", "1a", 0, 0, 0], ["Ga", "1b", 0, 0, 0.5], ["P", "2d", "1/3", "2/3", 0.255], ["O", "2d", "1/3", "2/3", 0.0326], ["O", "6g", 0.0729, 0.3366, 0.3197]], "relaxed_in": "r²SCAN", "starting_structure": "a calculated one from the Alexandria database"}, "values": {"r²SCAN_gap_without_the_coupling_eV": 4.91, "r²SCAN_gap_with_the_coupling_eV": 4.84, "valence_top_at": "A", "conduction_bottom_at": "near k = (0.67, −0.33, 0.33)", "valence_spin_splitting_meV": 0, "valence_spin_splitting_coefficient_α_eV_Å": 0, "conduction_spin_splitting_meV": 0, "conduction_spin_splitting_coefficient_α_eV_Å": 0}, "ground_state": {"method": "r²SCAN", "program": "dft", "energy_above_hull_meV_per_atom": 40, "magnetic_order": "none"}, "notes_on_the_results": {"notes": ["Without the coupling, neither edge is a threefold level that lies clear of the other bands, so no split-off energy is given."]}, "run_times": {"this_property": ["r²SCAN+SOC single point with band energies (12 atoms, 81 k-points, with a search for the band edges over many further k-points): 9 s on 16 vCPUs (AMD EPYC)."]}}